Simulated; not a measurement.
{"formula": "Sr2AgAu", "space_group": "Pmc2_1", "property": "optical response and colour of a metal", "method": {"name": "r²SCAN", "program": "dft", "known_error": "In our tests on 21 metals, its reflectance near 633 nm missed the measured one by 4 percentage points in the median, but by 19 to 28 in copper, TiN and AuAl₂, and in an earlier test by 38 in VN."}, "notes": ["The spectrum is that of independent particles, without local fields or spin–orbit coupling. The free electrons' damping isn't calculated, but taken as 0.1 eV. The transitions between bands are smeared by 0.1 eV, and their lifetimes, which would smooth peaks and dips, are left out.", "A reflectance is a flat surface's at normal incidence, and the colour is that of its mirror reflection in daylight. They and ε are means over polarisations. The film is free-standing and has that mean ε, and the sunlight is AM1.5G. The sphere is far smaller than the wavelength, and a value for a range is a mean over photon energy. The dip is the lowest clear local minimum from 390 to 750 nm, and its place is only rough.", "r²SCAN puts the filled d bands of Ag and Au too high, so any transitions from them begin too low, in a true metal by some tenths of an eV.", "The lowest plasmon is taken as the first energy at which ε₁ rises through zero with an ε₂ under 2, or under 5 if that zero is sharp. The strongest peak of energy loss can lie far higher."], "values": {"unscreened_plasma_energy_of_free_electrons_eV": 3.53, "least_unscreened_plasma_energy_over_polarisations_eV": 2.97, "polarisation_of_plasmon_and_onset": "along a", "lowest_plasmon_eV": 7.83, "interband_onset_eV": null, "reflectance_percent": {"450 nm": 51, "550 nm": 56, "633 nm": 60, "650 nm": 61}, "permittivity_at_633_nm": {"ε1": -6.5, "ε2": 9.3}, "dip_in_reflectance": {"wavelength_nm": 490, "reflectance_percent": 49}, "interband_ε2": {"0.5 eV": 40, "0.75 eV": 43, "1 eV": 40, "1.25 eV": 21, "1.5 eV": 15, "2 eV": 8.8, "3 eV": 5.1, "5 eV": 3.6}, "plasmonic_quality_−ε1/ε2_at_633_nm": 0.7, "colour_CIELAB": {"L*": 79, "a*": 4, "b*": 5, "C*": 6}, "sunlight_absorbed_by_an_opaque_piece_percent": 37, "daylight_through_a_10_nm_film_percent": 47, "width_of_hyperbolic_range_eV": 0.0, "absorption_of_a_small_sphere_in_water_um2_per_um3": {"400 to 700 nm": 38, "700 to 1350 nm": 6.6}, "mean_interband_ε2_from_800_to_2500_nm": 32}, "structure": {"cell": {"a": 4.732, "b": 6.273, "c": 8.176}, "sites": [["Sr", "2a", 0, 0.1128, 0], ["Sr", "2b", 0.5, 0.377, 0.3622], ["Ag", "2a", 0, 0.377, 0.6479], ["Au", "2b", 0.5, 0.1249, 0.7185]], "relaxed_in": "r²SCAN", "starting_structure": "a calculated one from the Open Quantum Materials Database"}, "ground_state": {"method": "r²SCAN", "program": "dft", "energy_above_hull_meV_per_atom": 0, "magnetic_order": "none"}, "notes_on_the_results": {"notes": ["The free electrons' plasma energy is 3.53 eV (3.8 along a, 3.0 along b and 3.7 along c). The plasmon is given for light polarised along a, where the crystal conducts best. That polarisation's ε₁ first rises through zero at 4.46 eV, but with an ε₂ of 2.7 that is too damped to count as a plasmon. With such a loss a zero counts only if its width is under a fifth of its energy, and this one's width is 2.72 eV. The lowest zero that is sharp, or has little loss, is the plasmon at 7.83 eV. By axis, the lowest plasmons are: 7.83 eV (a zero at 4.46 eV is too damped) along a, 4.23 eV (a zero at 0.55 eV is too damped) along b and 3.78 eV along c.", "Up to 8 eV, the mean ε₂ of the transitions between bands has local peaks of 48 at 0.8 eV and 3.6 at 5.0 eV. For light polarised along a, the ε₂ of the transitions between bands is already over 1 at 0.3 eV, the lowest energy that is looked at, so no onset is given. A clear window, in which it stays under 1 just above the plasmon, is looked for only where the plasmon lies under 5 eV.", "At 633 nm, depending on the polarisation, it reflects 66% along a, 57% along b and 57% along c, a contrast of 10 points by the unrounded values.", "Between 0.5 and 5 eV, a small sphere of it in water absorbs with its most prominent peak at 3.33 eV, where its cross-section for each volume is 99 μm² per μm³ and ε is −2.9 + 2.7i for the polarisation that absorbs most. The sphere's plasmon needs ε₁ near −3.5 and a small ε₂.", "From 3.78 eV to 4.45 eV, ε₁ is negative for one polarisation and positive for another, and that is the widest of several such stretches. But to count as hyperbolic it has to be larger in size than ε₂ in both, and no such range is 0.05 eV wide. Within that stretch it comes nearest at 4.04 eV, where ε is −0.55 + 2.9i along a, −0.87 + 1.9i along b and 0.89 + 1.9i along c."]}, "run_times": {"this_property": ["r²SCAN single point with independent-particle optics (8 atoms, 240 k-points, 120-point k-mesh for the optics, 146 bands, k·p interpolation between the k-points): 86 s on 4 vCPUs (AMD EPYC)."]}}